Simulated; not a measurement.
{"formula": "Cs2HfF6", "space_group": "P-3m1", "property": "effective masses", "method": {"name": "r²SCAN without spin–orbit coupling or phonons, as the bare bands' conductivity masses, averaged over each edge's carriers at 300 K", "program": "The DFT code and BoltzTraP2 26.3.1", "known_error": "We have no test on bands as narrow as its holes', whose masses depend strongly on the functional, and whose real carriers often hop as small polarons, while in our tests the electrons' masses of 12 semiconductors were 8% off HSE06's."}, "notes": ["A carrier's mass is the harmonic mean over directions.", "The distance to the next band is the least at one k-point, among the states within 0.1 eV of the edge.", "A density-of-states mass gives the effective density of states at 300 K, and can lie under the conductivity mass where a band isn't parabolic.", "The remaining notes are on the crystal's structure and ground state.", "The gap of a halide in r²SCAN is typically 25 to 35% too narrow, by our tests."], "caution": "The crystal's structure or ground state is in some doubt; see the notes after the results.", "structure": {"cell": {"a": 6.382, "c": 4.982}, "sites": [["Cs", "2d", "1/3", "2/3", 0.3033], ["Hf", "1a", 0, 0, 0], ["F", "6i", 0.1514, 0.8486, 0.7778]], "relaxed_in": "r²SCAN", "starting_structure": "a measured one from the Crystallography Open Database"}, "values": {"electron_mass_mₑ": 0.94, "electron_masses_by_direction_mₑ": {"in the ab plane": 0.99, "along c": 0.85}, "electron_density_of_states_mass_mₑ": 0.83, "effective_density_of_conduction_states_at_300_K_per_cm3": 1.9e+19, "conduction_bottom_at": "Γ", "distance_to_the_next_conduction_band_eV": 0.13, "hole_mass_mₑ": 23, "hole_masses_by_direction_mₑ": {"in the ab plane": 23, "along c": 22}, "hole_density_of_states_mass_mₑ": 28, "effective_density_of_valence_states_at_300_K_per_cm3": 3.7e+21, "valence_top_at": "Γ", "distance_to_the_next_valence_band_eV": 0.0}, "ground_state": {"method": "r²SCAN", "program": "dft", "energy_above_hull_meV_per_atom": 0, "magnetic_order": "none"}, "notes_on_the_results": {"notes": ["The remaining notes are on the crystal's structure and ground state.", "Learned potentials relaxed some other structures of this formula and put them higher, and DFT didn't calculate them, so one may still be lower."]}, "run_times": {"this_property": ["r²SCAN single point with band energies, 4 runs (9 atoms, 60 k-points): from 6 s (bands at 1 k-point) to 15 s (bands at 137 k-points) on 4 vCPUs (AMD EPYC), summing to 38 s.", "r²SCAN single point with band energies, 2 runs (9 atoms, 60 k-points, bands at 320 k-points): 7 to 11 s each on 16 vCPUs (AMD EPYC).", "BoltzTraP2, band interpolation and Boltzmann transport (9 atoms, 12 bands, 180 irreducible k-points): 14 s on 4 vCPUs (AMD EPYC).", "Together these used 8.3 vCPU-minutes."]}}